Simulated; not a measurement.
{"formula": "Be2SeS", "space_group": "P-4m2", "property": "band gap under pressure", "method": {"name": "r²SCAN, from cells of slightly less and more volume with the shape and atoms relaxed, at 0 K", "program": "dft", "known_error": "In our tests of r²SCAN on nine mostly stiff crystals without moments, the gap's dE/d ln V was on average 1.0 eV from the measured one and its dE/dP 7 meV per GPa, though a soft crystal's error per GPa can be many times that."}, "notes": ["The remaining notes are on the crystal's structure and ground state.", "The gap in r²SCAN is typically 20 to 30% too narrow, by our tests."], "caution": "The crystal's structure or ground state is in some doubt; see the notes after the results.", "structure": {"cell": {"a": 3.547, "c": 5.013}, "sites": [["Be", "2g", 0, 0.5, 0.2634], ["Se", "1a", 0, 0, 0], ["S", "1c", 0.5, 0.5, 0.5]], "relaxed_in": "r²SCAN", "starting_structure": "a calculated one, made by putting other elements into a structure from the Materials Project or the Crystallography Open Database and relaxing it with the learned potential PET-OMat"}, "values": {"gap_slope_with_pressure_meV_per_GPa": -27.8, "gap_slope_with_log_volume_eV": 2.45, "least_direct_gap_slope_with_log_volume_eV": 2.11, "hydrostatic_bulk_modulus_GPa": 88.0}, "ground_state": {"method": "r²SCAN", "program": "dft", "energy_above_hull_meV_per_atom": 16, "band_gap_eV": 2.98, "magnetic_order": "none"}, "notes_on_the_results": {"notes": ["With 2% less and more volume (steps of 0.02 in ln V), and the shape and atoms relaxed, the pressure changes by +1.83 and −1.69 GPa, which is a bulk modulus of 88.0 GPa. Each 1% of volume changes a by 0.34% and c by 0.33%.", "The r²SCAN gap changes by −50 meV when squeezed and by +48 meV when stretched, so dE/d ln V is 2.45 eV and dE/dP is −27.8 meV per GPa.", "The least direct gap changes by −43 meV when squeezed and by +41 meV when stretched, so its dE/d ln V is 2.11 eV and its dE/dP is −24.0 meV per GPa.", "The remaining notes are on the crystal's structure and ground state.", "Another structure of this formula, one from Alexandria in space group I-42d, lies 6 meV per atom below the crystal."]}, "run_times": {"this_property": ["r²SCAN relaxation in a fixed cell, 5 runs (4 atoms, 576 k-points): from 9 s (1 step) to 13 s (2 steps) on 4 vCPUs (AMD EPYC), summing to 53 s.", "r²SCAN single point with band energies, 3 runs (4 atoms, 150 k-points, bands at 39 k-points): 6 to 8 s each on 4 vCPUs (AMD EPYC), summing to 21 s.", "Together these used 4.9 vCPU-minutes."]}}